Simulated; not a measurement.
{"material": "amorphous SiO₂/largely crystalline HfO₂ with an oxide layer of 75% Ce and 25% Dy", "family": "dipole layers between amorphous silica and largely crystalline hafnia", "design": {"dopant": "Ce", "codopant": "Dy", "share": 25}, "added_cations_1e14_per_cm2": {"Ce": 5.44, "Dy": 1.81}, "method": "Learned potentials made this structure. NEP89 quenched the two films, and PET-MAD relaxed them, and then, with every mass set to 25 u, melted the middle of the stack at 5000 K, held it at 3200 K for 4.5 ps, cooled it to 1400 K in 9 ps and then to 100 K, and relaxed it. r²SCAN in our DFT code at 500 eV (PAW, Γ point, dipole correction) then relaxed it for up to 12 steps, towards 0.12 eV/Å. Atoms tagged 0 stayed where the potentials put them, and those tagged 2 moved as one body. The undoped stacks' and crystalline oxides' values were calculated beforehand in our DFT code, with the same PAW files. A threshold shift is the vacuum step of a blank, which is the same stack with a layer of HfO₂, less this stack's. The learned potential is poor for open 4f shells, so it melted Y in place of Dy, and only the DFT relaxation tells the two apart. There Dy is trivalent, with its 4f electrons held in the core, so their levels are left out of the gap.", "check_against_measurements": "This method missed its check: for six elements, differences between mean shifts were 0.32 V off, where 0.25 was allowed and predicting no change gives 0.44. That supports a large change's direction, and not its size. The other quantities are unchecked. No measured shift was compared for Ce. Measured with Dy alone, in other stacks: about −0.25 V from a 1 nm cap, of which an unknown share reached the interface (Van Elshocht et al., Journal of Vacuum Science and Technology B 27, 209, 2009).", "limits": "There is no silicon channel, gate metal or fixed charge, and the layer was put at the interface by hand. The potentials have no explicit long-range electrostatics. PET-MAD's energies favour large dipoles more than r²SCAN's do, so it probably exaggerates differences between layers. The slab's free faces can set its gap. The melt's height is fixed by an assumed volume for each oxide, which the added thickness mostly repeats.", "note": "This is one small glass. Its step scatters from glass to glass by 0.6 to 1.2 V, depending on the layer, so only the mean of many is a prediction. A state's shares are as our DFT code divides it among the atoms, and another division would give other shares.", "caution": "Some of these results are doubtful; see the notes after them.", "zero_of_the_shifts": "The blank only adds HfO₂ to HfO₂, which should shift nothing, yet its vacuum step lies 0.26 ± 0.05 V from that of the stack with no layer, for an unknown cause. So the zero of these shifts is unsure by about that much, and those from the blank were mostly more negative than the measured ones.", "threshold_shift_of_all_cells_V": {"mean": -0.391, "standard_error": 0.057, "cells": 126, "mean_from_the_stack_with_no_layer": -0.13}, "r2SCAN": {"vacuum_step_hafnia_less_silica_eV": -1.044, "slab_gap_eV": 0.654, "highest_filled_state_shares": {"O": 0.93, "Si": 0.07, "Hf": 0.0, "Ce": 0.0, "Dy": 0.0}, "lowest_empty_state_shares": {"O": 0.03, "Si": 0.0, "Hf": 0.0, "Ce": 0.97, "Dy": 0.0}, "threshold_shift_V": -0.449, "largest_force_left_eV_per_angstrom": 0.105, "dopants": {"Ce": {"effective_coordination_number": 5.38, "oxygen_bond_angstrom": 2.275, "share_of_its_oxygens_on_Si": 0.21, "share_of_its_oxygens_on_Hf": 0.83}, "Dy": {"effective_coordination_number": 6.02, "oxygen_bond_angstrom": 2.309, "share_of_its_oxygens_on_Si": 0.0, "share_of_its_oxygens_on_Hf": 0.92}}, "Si_O_Si_bridges": 43, "oxygens_on_one_Si": 9, "O_O_bonds": 0}, "HSE06_on_that_structure": {"vacuum_step_hafnia_less_silica_eV": -1.039, "slab_gap_eV": 2.217}, "structure_from_the_learned_potentials": {"cell_angstrom": [10.5, 10.5, 29.0], "elements": "O Si Si O O Si Si O O Si O O Si O O O O O Si O O O O O O O O O Si O O Si O O O Si Si O O O Si O O O Si O O Si O O Si Si Si O Si O O O O Si O O Si Si Si O Si Si O O O O Hf Hf O Hf Hf O O O Hf Hf O O O O O O O O O O Hf O O O Hf Hf Hf O O O O O O Hf O Hf O O O O O O O O O Hf Hf Hf O O O Hf O O O Hf O O Hf Hf Hf O O Hf O O Hf O O Hf O Hf O O Ce Dy O O O Ce Dy Ce O O Ce O O Ce O O Ce O O O O", "tags": "10001011111010010011000010101010111011110000100001011100011010100010011012111211221212221212222112122111222112121122222121111112121121222211112211111111111111111111111", "positions_angstrom": [[10.14, 0.331, 9.504], [2.773, 7.508, 5.986], [5.548, 6.995, 6.79], [3.584, 1.217, 7.731], [4.619, 9.909, 9.512], [3.217, 6.475, 8.496], [10.331, 4.422, 10.381], [9.001, 4.71, 11.237], [9.808, 6.234, 14.026], [9.748, 7.826, 13.824], [7.692, 2.63, 9.118], [2.497, 7.604, 7.585], [3.872, 2.574, 11.101], [8.548, 8.969, 5.828], [0.393, 4.509, 6.564], [8.627, 5.088, 18.081], [6.854, 7.806, 7.302], [10.115, 5.268, 8.928], [3.99, 0.765, 9.224], [5.501, 8.135, 13.13], [9.142, 8.653, 8.398], [6.147, 5.694, 6.028], [2.276, 0.732, 5.598], [8.913, 0.657, 7.365], [7.53, 7.558, 16.396], [10.33, 0.14, 5.221], [0.055, 2.759, 10.495], [8.212, 4.478, 7.272], [10.311, 1.165, 10.871], [4.796, 1.503, 5.448], [7.045, 3.856, 12.826], [2.027, 4.667, 6.518], [3.012, 6.576, 10.085], [8.878, 0.987, 11.716], [5.142, 2.321, 9.952], [0.05, 9.358, 8.819], [6.238, 3.386, 9.301], [0.869, 0.277, 11.758], [8.115, 8.175, 13.831], [3.272, 5.902, 12.661], [6.69, 4.342, 6.729], [7.545, 0.778, 5.105], [4.416, 7.71, 5.834], [2.776, 3.269, 6.108], [7.478, 0.108, 11.242], [5.593, 3.934, 7.871], [2.401, 5.958, 5.55], [9.656, 5.201, 7.38], [9.346, 6.672, 6.769], [7.155, 6.405, 12.11], [8.824, 0.057, 5.833], [6.997, 7.946, 12.638], [1.092, 9.126, 11.65], [0.881, 8.691, 10.051], [1.202, 10.078, 5.926], [2.55, 5.073, 8.006], [4.798, 6.534, 8.15], [1.088, 5.113, 11.128], [6.494, 0.934, 12.188], [6.364, 1.635, 5.862], [6.498, 4.58, 10.347], [6.475, 1.238, 7.444], [7.462, 4.891, 11.639], [3.366, 1.736, 6.215], [7.773, 1.135, 8.427], [0.888, 9.844, 7.516], [2.677, 5.458, 11.214], [8.456, 7.984, 7.094], [6.737, 3.186, 5.617], [3.452, 4.092, 10.786], [7.442, 0.148, 9.633], [1.851, 8.677, 5.332], [4.516, 0.536, 18.99], [4.511, 2.203, 23.47], [3.747, 9.531, 14.857], [9.488, 0.853, 18.393], [3.64, 7.751, 13.717], [2.76, 1.055, 23.894], [4.66, 6.212, 15.026], [0.491, 2.138, 17.731], [2.758, 10.121, 22.366], [6.263, 10.119, 22.364], [5.857, 2.094, 19.157], [4.51, 3.456, 21.888], [0.69, 9.955, 18.06], [6.263, 8.746, 23.834], [9.761, 8.746, 23.846], [8.022, 8.708, 21.883], [8.052, 9.807, 17.969], [2.758, 6.308, 23.895], [3.752, 9.408, 17.934], [4.511, 0.732, 22.079], [9.758, 4.866, 22.37], [8.01, 5.984, 22.075], [6.262, 1.054, 23.893], [4.83, 1.185, 16.968], [6.19, 2.722, 17.044], [4.51, 7.454, 23.466], [10.41, 6.072, 18.716], [1.002, 8.708, 21.883], [8.013, 3.458, 21.886], [1.443, 4.72, 18.228], [6.044, 9.974, 20.121], [6.376, 4.565, 20.24], [1.01, 0.735, 22.077], [2.757, 4.867, 22.373], [4.509, 5.981, 22.08], [8.22, 3.679, 19.6], [3.259, 2.026, 19.483], [6.262, 3.496, 23.841], [5.018, 4.164, 17.801], [8.012, 0.735, 22.074], [8.026, 2.44, 17.855], [0.725, 4.033, 15.628], [1.009, 3.457, 21.89], [2.756, 8.747, 23.834], [6.26, 6.306, 23.893], [8.012, 2.202, 23.468], [6.26, 4.868, 22.37], [7.555, 1.858, 13.705], [4.511, 8.706, 21.883], [5.995, 2.383, 14.888], [1.917, 0.883, 15.406], [0.85, 8.991, 19.792], [1.67, 7.365, 19.064], [9.611, 10.109, 20.201], [0.092, 6.375, 16.745], [8.012, 7.454, 23.466], [6.282, 7.448, 19.132], [9.756, 3.494, 23.844], [7.714, 8.735, 19.651], [8.371, 9.411, 15.886], [1.007, 7.455, 23.467], [7.415, 0.174, 14.75], [9.757, 6.302, 23.895], [9.761, 10.116, 22.368], [9.76, 1.051, 23.895], [1.008, 5.982, 22.079], [4.583, 3.652, 19.751], [3.592, 3.573, 15.254], [4.109, 2.422, 12.677], [0.316, 2.033, 15.77], [2.76, 3.497, 23.846], [1.009, 2.201, 23.472], [3.966, 6.59, 17.7], [2.452, 8.666, 12.359], [2.413, 5.384, 16.493], [3.994, 7.844, 19.54], [9.163, 2.688, 14.631], [9.586, 2.225, 19.894], [10.383, 8.358, 12.443], [2.052, 9.173, 16.449], [1.24, 3.083, 19.673], [9.232, 5.039, 15.693], [6.856, 4.542, 15.926], [9.543, 0.56, 16.315], [4.993, 4.43, 14.012], [2.754, 9.78, 20.253], [9.875, 4.762, 20.248], [4.004, 1.159, 14.79], [2.971, 1.457, 10.334], [10.17, 8.746, 15.11], [6.075, 6.28, 17.142], [2.302, 7.374, 15.291], [7.468, 9.02, 11.525], [9.53, 7.684, 19.518], [2.921, 4.652, 20.305]]}, "structure_after_r2SCAN": {"cell_angstrom": [10.5, 10.5, 29.0], "elements": "O Si Si O O Si Si O O Si O O Si O O O O O Si O O O O O O O O O Si O O Si O O O Si Si O O O Si O O O Si O O Si O O Si Si Si O Si O O O O Si O O Si Si Si O Si Si O O O O Hf Hf O Hf Hf O O O Hf Hf O O O O O O O O O O Hf O O O Hf Hf Hf O O O O O O Hf O Hf O O O O O O O O O Hf Hf Hf O O O Hf O O O Hf O O Hf Hf Hf O O Hf O O Hf O O Hf O Hf O O Ce Dy O O O Ce Dy Ce O O Ce O O Ce O O Ce O O O O", "tags": "10001011111010010011000010101010111011110000100001011100011010100010011012111211221212221212222112122111222112121122222121111112121121222211112211111111111111111111111", "positions_angstrom": [[10.12, 0.332, 9.492], [2.773, 7.508, 5.986], [5.548, 6.995, 6.79], [3.584, 1.217, 7.731], [4.619, 9.868, 9.491], [3.217, 6.475, 8.496], [10.258, 4.426, 10.376], [8.911, 4.741, 11.195], [9.626, 6.23, 13.82], [9.633, 7.829, 13.718], [7.668, 2.608, 9.153], [2.497, 7.604, 7.585], [3.784, 2.566, 10.994], [8.548, 8.969, 5.828], [0.393, 4.509, 6.564], [8.259, 5.189, 17.742], [6.854, 7.806, 7.302], [10.115, 5.268, 8.928], [3.964, 0.706, 9.198], [5.381, 8.158, 13.043], [9.142, 8.653, 8.398], [6.147, 5.694, 6.028], [2.276, 0.732, 5.598], [8.913, 0.657, 7.365], [7.22, 7.623, 16.23], [10.33, 0.14, 5.221], [-0.04, 2.764, 10.506], [8.212, 4.478, 7.272], [10.224, 1.168, 10.858], [4.796, 1.503, 5.448], [6.909, 3.859, 12.739], [2.027, 4.667, 6.518], [2.959, 6.582, 10.074], [8.778, 0.937, 11.668], [5.08, 2.315, 9.905], [0.05, 9.358, 8.819], [6.204, 3.359, 9.282], [0.793, 0.313, 11.761], [7.998, 8.184, 13.723], [3.187, 5.886, 12.6], [6.69, 4.342, 6.729], [7.545, 0.778, 5.105], [4.416, 7.71, 5.834], [2.776, 3.269, 6.108], [7.39, 0.061, 11.145], [5.593, 3.934, 7.871], [2.401, 5.958, 5.55], [9.656, 5.201, 7.38], [9.346, 6.672, 6.769], [7.007, 6.389, 12.073], [8.824, 0.057, 5.833], [6.867, 7.944, 12.547], [1.021, 9.168, 11.613], [0.884, 8.702, 10.033], [1.202, 10.078, 5.926], [2.55, 5.073, 8.006], [4.798, 6.534, 8.15], [1.01, 5.104, 11.143], [6.355, 0.932, 11.988], [6.364, 1.635, 5.862], [6.421, 4.593, 10.286], [6.475, 1.238, 7.444], [7.368, 4.899, 11.575], [3.366, 1.736, 6.215], [7.773, 1.135, 8.427], [0.888, 9.844, 7.516], [2.594, 5.442, 11.159], [8.456, 7.984, 7.094], [6.737, 3.186, 5.617], [3.363, 4.083, 10.702], [7.429, 0.08, 9.55], [1.851, 8.677, 5.332], [4.068, 0.639, 18.78], [4.104, 2.393, 23.136], [3.527, 9.511, 14.781], [9.079, 1.005, 18.097], [3.517, 7.771, 13.631], [2.353, 1.245, 23.56], [4.457, 6.261, 14.907], [0.119, 2.252, 17.451], [2.351, 10.31, 22.032], [5.856, 10.309, 22.031], [5.419, 2.222, 18.875], [4.104, 3.646, 21.554], [0.37, 10.084, 17.738], [5.856, 8.936, 23.501], [9.354, 8.935, 23.512], [7.615, 8.898, 21.549], [7.672, 9.942, 17.682], [2.352, 6.497, 23.561], [3.434, 9.476, 17.703], [4.104, 0.921, 21.745], [9.351, 5.055, 22.037], [7.603, 6.174, 21.741], [5.855, 1.244, 23.559], [4.386, 1.26, 16.735], [5.761, 2.8, 16.812], [4.103, 7.644, 23.132], [10.031, 6.215, 18.394], [0.596, 8.898, 21.549], [7.606, 3.648, 21.552], [1.038, 4.824, 17.939], [5.669, 10.14, 19.818], [5.972, 4.731, 19.867], [0.603, 0.925, 21.743], [2.35, 5.057, 22.039], [4.102, 6.171, 21.746], [7.831, 3.825, 19.307], [2.827, 2.187, 19.199], [5.855, 3.686, 23.507], [4.535, 4.267, 17.474], [7.606, 0.924, 21.74], [7.614, 2.539, 17.568], [0.509, 4.024, 15.357], [0.602, 3.646, 21.556], [2.349, 8.937, 23.5], [5.854, 6.496, 23.559], [7.606, 2.391, 23.134], [5.854, 5.058, 22.036], [7.318, 1.828, 13.55], [4.105, 8.896, 21.549], [5.74, 2.336, 14.709], [1.643, 0.845, 15.162], [0.438, 9.135, 19.469], [1.275, 7.537, 18.679], [9.222, 10.271, 19.867], [-0.238, 6.404, 16.426], [7.605, 7.644, 23.132], [5.873, 7.589, 18.891], [9.349, 3.683, 23.51], [7.312, 8.878, 19.36], [8.108, 9.422, 15.682], [0.6, 7.644, 23.133], [7.129, 0.12, 14.52], [9.35, 6.492, 23.561], [9.354, 10.306, 22.034], [9.353, 1.24, 23.562], [0.601, 6.172, 21.745], [4.158, 3.797, 19.447], [3.381, 3.542, 15.019], [4.0, 2.415, 12.568], [0.064, 2.029, 15.512], [2.353, 3.686, 23.512], [0.603, 2.391, 23.138], [3.576, 6.697, 17.454], [2.398, 8.725, 12.275], [2.147, 5.371, 16.247], [3.6, 7.929, 19.308], [8.926, 2.731, 14.409], [9.187, 2.38, 19.595], [10.304, 8.4, 12.374], [1.765, 9.129, 16.259], [0.838, 3.219, 19.388], [8.967, 4.985, 15.435], [6.482, 4.567, 15.671], [9.223, 0.629, 16.027], [4.851, 4.453, 13.868], [2.363, 9.958, 19.922], [9.47, 4.935, 19.921], [3.723, 1.166, 14.596], [2.91, 1.408, 10.271], [10.0, 8.754, 15.016], [5.74, 6.359, 16.956], [2.025, 7.353, 15.046], [7.372, 8.979, 11.426], [9.143, 7.839, 19.176], [2.531, 4.862, 19.97]]}, "notes_on_the_results": {"known_limit": "Where our DFT code holds a lanthanide's 4f shell in the core, it uses pslibrary's PAW files with an added f projector. That projector was set by agreement with VASP, so a repeat in VASP isn't wholly independent. "}, "run_times": ["melt and quench of 2 cells with the learned potential PET-MAD, 64 runs (167 atoms): 2,269 to 6,037 s each on 4 vCPUs (AMD EPYC, Intel Xeon).", "r²SCAN relaxation in our DFT code, 127 runs (167 atoms): 453 to 4,989 s each on 16 vCPUs (AMD EPYC, Intel Xeon).", "HSE06 single point in our DFT code, 4 runs (167 atoms): 740 to 1,771 s each on 16 vCPUs (Intel Xeon).", "r²SCAN relaxation in our DFT code, with no result as it passed its time limit: 21,604 s on 16 vCPUs (Intel Xeon)."]}